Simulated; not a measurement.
{"material": "amorphous Al₄₉Si₃₄La₁₇ oxynitride with 8% N", "family": "silicate glasses and oxynitrides", "design": {"base": "Al", "second": "Si", "second_percent": 34, "third": "La", "third_percent": 17, "fourth": null, "fourth_percent": 0, "nitrogen": 8}, "nominal_atomic_percent": {"Al": 18.8, "La": 6.52, "N": 4.93, "O": 56.69, "Si": 13.05}, "method": "One cell of this glass, which learned potentials quenched from the melt and DFT then relaxed. One cell's values scatter about the glass's. Springs kept the hot anions from pairing. So fast a quench leaves more disorder than a real glass has, and the composition may really crystallise or unmix. VASP then calculated the cells in r²SCAN+rVV10 at one k-point, without spin. A learned potential proposes how the ions follow a strain or a field, and directions in which it slides are pinned. That can leave one cell's modulus a fifth too high. The moduli are Voigt's averages, an upper bound. Neighbours are counted within 1.32 times the cation's usual distance to its three nearest anions, and their means are over the cations. The mean bond length averages each kind of bond's median. The formation energy is from the elements' crystals and molecules, with no correction. The electrons' responses are plain r²SCAN's. The spectrum is of independent electrons on a finer mesh, with the empty bands raised by HSE06's shift. Tauc's line is fitted where α is 30,000 to 200,000 per cm, and no gap is given where it ends well below the cells' lowest transitions. The index is at 633 nm, from ε∞ in a finite field, with that spectrum's dispersion.", "check_against_measurements": {"summary": "Against measurements on dense films and bulk glasses of oxides and oxynitrides, this method's mean error, and its root-mean-square error in a change, were: density 1% low and 5% (45 cases); Young's modulus 18% low and 21% (29 cases); index 1% high and 3% (34 cases); dielectric constant κ 3% low and 37% (76 cases); Tauc gap 13% low and 23% (31 cases, and 1 with no value). Over amorphous materials of all sorts, they were 1% high and 2% for 50 bond lengths, and 1% high and 13% for 53 coordination numbers. No formation energy or thermal conductivity was compared.", "properties": {"density": {"bar": "met", "least_change_taken_as_resolved": "12%"}, "Young's modulus": {"bar": "missed, with an error in a change of 21% (23% among films), against a bar of 11% and 64% for predicting no change", "least_change_taken_as_resolved": "26%"}, "refractive index": {"bar": "missed, with an error in a change of 4.1% among films, against a bar of 3.5% and 19% for predicting no change", "least_change_taken_as_resolved": "7%"}, "dielectric constant κ": {"bar": "missed, with an error in a change of 37% (45% among films), against a bar of 15% and 90% for predicting no change", "least_change_taken_as_resolved": "57%"}, "Tauc gap": {"bar": "missed, with an error in a change of 23%, against a bar of 9% and 39% for predicting no change", "least_change_taken_as_resolved": "26%"}, "mean bond length": {"bar": "missed, with an error in a change of 2.7% among films, against a bar of 2% and 22% for predicting no change", "least_change_taken_as_resolved": "4%"}, "mean coordination number": {"bar": "missed, with an error in a change of 13% (15% among films), against a bar of 10% and 69% for predicting no change", "least_change_taken_as_resolved": "17%"}}}, "atoms_in_the_cell": {"Al": 19, "La": 6, "N": 5, "O": 56, "Si": 13}, "density_g_per_cm3": 3.599, "youngs_modulus_gpa": 109.663, "mean_coordination": 4.684, "mean_bond_length_angstrom": 1.914, "formation_energy_ev_per_atom": -3.048, "static_dielectric_constant": 9.83, "refractive_index": 1.727, "tauc_gap_ev": 6.049, "bulk_modulus_gpa": 83.057, "shear_modulus_gpa": 42.839, "electronic_dielectric_constant": 2.936, "hse06_gap_between_levels_at_gamma_ev": 4.785, "failures": [], "structure_from_the_learned_potential": {"cubic_cell_side_angstrom": 10.737, "positions_angstrom": {"Al": [[0.373, 9.017, 8.273], [1.432, 3.063, 3.361], [2.252, 8.595, 2.149], [1.318, 7.123, 5.988], [7.04, 1.526, 7.91], [8.668, 2.651, 10.005], [5.543, 3.764, 4.084], [2.571, 10.539, 8.762], [4.846, 10.265, 6.798], [6.79, 4.185, 8.724], [5.013, 2.526, 6.317], [6.278, 9.345, 9.188], [0.673, 1.202, 10.113], [6.249, 7.319, 6.862], [2.922, 4.896, 5.344], [1.912, 2.698, 6.571], [4.046, 7.646, 4.699], [5.074, 4.191, 0.836], [2.572, 3.032, 9.975]], "La": [[9.238, 6.27, 8.144], [8.478, 3.338, 5.304], [2.551, 10.507, 4.877], [9.137, 7.009, 4.296], [0.268, 5.078, 0.505], [6.578, 0.267, 3.665]], "N": [[3.621, 6.39, 8.406], [7.391, 8.518, 10.441], [2.911, 8.057, 6.107], [5.148, 8.657, 7.771], [6.476, 6.038, 8.175]], "O": [[0.431, 1.773, 6.645], [3.227, 6.063, 4.031], [9.004, 5.408, 5.893], [0.497, 6.962, 4.477], [6.809, 4.33, 1.139], [5.278, 4.505, 9.777], [9.879, 1.596, 9.166], [0.145, 7.794, 7.067], [0.892, 9.554, 2.804], [9.908, 8.618, 9.437], [7.976, 2.189, 3.251], [1.965, 6.911, 1.74], [2.577, 4.809, 10.13], [5.24, 7.034, 10.554], [9.607, 8.66, 1.399], [0.325, 0.005, 0.533], [9.213, 2.542, 0.907], [3.165, 10.534, 7.168], [4.655, 0.574, 1.805], [9.351, 0.277, 2.464], [0.775, 0.015, 8.535], [9.067, 5.302, 2.562], [4.511, 4.188, 5.467], [8.634, 1.653, 7.039], [7.025, 6.836, 1.959], [10.532, 2.54, 3.254], [5.013, 10.229, 10.06], [6.099, 2.283, 4.898], [7.816, 10.158, 5.327], [9.753, 10.144, 7.138], [3.374, 8.711, 3.471], [3.341, 1.935, 5.952], [2.547, 1.768, 2.849], [4.904, 3.039, 2.645], [4.267, 5.443, 1.754], [2.388, 3.557, 8.088], [1.703, 3.636, 5.007], [5.646, 7.269, 5.236], [4.834, 10.281, 5.048], [0.672, 5.682, 8.881], [3.858, 2.81, 0.537], [6.852, 4.85, 3.752], [5.564, 8.966, 1.61], [2.525, 1.225, 9.736], [2.286, 8.742, 8.722], [7.351, 10.324, 8.085], [8.547, 4.206, 9.185], [1.957, 5.56, 6.665], [1.854, 4.458, 2.407], [7.069, 2.175, 9.529], [9.248, 6.508, 10.656], [5.467, 1.064, 7.309], [3.0, 9.461, 0.833], [6.486, 3.264, 7.24], [7.937, 8.073, 6.832], [0.933, 2.866, 10.67]], "Si": [[6.336, 7.744, 0.8], [9.033, 8.105, 10.687], [5.111, 6.081, 9.207], [2.859, 5.742, 2.419], [4.504, 9.967, 0.828], [3.875, 2.003, 1.957], [10.095, 1.007, 7.612], [7.478, 5.248, 2.262], [2.224, 5.273, 8.513], [10.448, 10.01, 1.783], [3.465, 7.979, 7.739], [9.297, 1.936, 2.384], [8.202, 9.683, 6.798]]}}, "structure_relaxed_by_dft": {"cubic_cell_side_angstrom": 10.729, "positions_angstrom": {"Al": [[0.381, 8.998, 8.283], [1.412, 3.073, 3.371], [2.227, 8.591, 2.155], [1.322, 7.121, 5.981], [7.046, 1.524, 7.902], [8.666, 2.648, 10.0], [5.548, 3.766, 4.09], [2.572, 10.523, 8.774], [4.839, 10.259, 6.79], [6.786, 4.175, 8.721], [5.016, 2.517, 6.315], [6.272, 9.346, 9.175], [0.674, 1.21, 10.113], [6.249, 7.308, 6.853], [2.929, 4.893, 5.345], [1.93, 2.668, 6.566], [4.048, 7.644, 4.691], [5.067, 4.191, 0.832], [2.574, 3.034, 9.964]], "La": [[9.234, 6.261, 8.138], [8.488, 3.324, 5.3], [2.534, 10.481, 4.875], [9.144, 7.007, 4.283], [0.264, 5.077, 0.497], [6.556, 0.274, 3.649]], "N": [[3.623, 6.386, 8.393], [7.383, 8.536, 10.441], [2.915, 8.059, 6.101], [5.149, 8.651, 7.763], [6.477, 6.022, 8.161]], "O": [[0.453, 1.744, 6.629], [3.223, 6.06, 4.032], [9.023, 5.394, 5.891], [0.523, 7.005, 4.457], [6.802, 4.324, 1.135], [5.276, 4.497, 9.766], [9.881, 1.602, 9.158], [0.159, 7.791, 7.063], [0.881, 9.567, 2.815], [9.903, 8.614, 9.441], [7.937, 2.211, 3.233], [1.958, 6.908, 1.733], [2.581, 4.809, 10.116], [5.241, 7.033, 10.535], [9.587, 8.662, 1.415], [0.317, 0.008, 0.533], [9.217, 2.555, 0.908], [3.161, 10.515, 7.18], [4.626, 0.576, 1.807], [9.331, 0.295, 2.472], [0.766, 0.012, 8.534], [9.066, 5.298, 2.553], [4.517, 4.183, 5.482], [8.64, 1.636, 7.032], [7.021, 6.841, 1.956], [10.497, 2.56, 3.284], [4.993, 10.214, 10.05], [6.102, 2.282, 4.899], [7.84, 10.125, 5.283], [9.758, 10.122, 7.122], [3.358, 8.701, 3.468], [3.358, 1.912, 5.935], [2.512, 1.771, 2.846], [4.878, 3.04, 2.664], [4.263, 5.444, 1.748], [2.407, 3.547, 8.073], [1.713, 3.627, 5.016], [5.643, 7.257, 5.232], [4.835, 10.262, 5.039], [0.665, 5.659, 8.867], [3.85, 2.813, 0.539], [6.848, 4.856, 3.749], [5.543, 8.963, 1.616], [2.518, 1.227, 9.732], [2.279, 8.728, 8.725], [7.352, 10.311, 8.059], [8.548, 4.198, 9.171], [1.964, 5.568, 6.661], [1.847, 4.457, 2.411], [7.067, 2.167, 9.527], [9.224, 6.508, 10.659], [5.477, 1.055, 7.297], [2.971, 9.456, 0.833], [6.497, 3.251, 7.235], [7.934, 8.059, 6.823], [0.935, 2.871, 10.664]], "Si": [[6.326, 7.748, 0.797], [9.016, 8.107, 10.687], [5.112, 6.073, 9.192], [2.856, 5.742, 2.418], [4.479, 9.959, 0.83], [3.85, 2.01, 1.964], [10.106, 0.987, 7.61], [7.47, 5.249, 2.258], [2.23, 5.269, 8.501], [10.428, 10.018, 1.791], [3.47, 7.978, 7.732], [9.275, 1.956, 2.389], [8.205, 9.669, 6.77]]}}, "run_times": ["melt and quench on the learned potential PET-MAD-S 1.6 (with VASP's single points, to correct its pressure), 6 runs (99 to 104 atoms): 6,514 to 7,667 s each on 4 vCPUs (AMD EPYC).", "r²SCAN+rVV10 relaxation in VASP, 6 runs (99 to 104 atoms): 409 to 1,171 s each on 16 vCPUs (AMD EPYC).", "r²SCAN response to a field in VASP, 4 runs (99 atoms): 921 to 2,115 s each on 16 vCPUs (AMD EPYC, Intel Xeon).", "r²SCAN response to a field in VASP (again, by damped steps, as the Born charges had missed their sum rule) (99 atoms): 6,029 s on 16 vCPUs (AMD EPYC).", "r²SCAN+rVV10 force constants in VASP, 4 runs (99 atoms): 724 to 878 s each on 16 vCPUs (AMD EPYC).", "r²SCAN+rVV10 elastic constants in VASP, 6 runs (99 to 104 atoms): 847 to 1,632 s each on 16 vCPUs (AMD EPYC, Intel Xeon).", "HSE06 levels in VASP, 4 runs (99 atoms): 132 to 243 s each on 16 vCPUs (AMD EPYC, Intel Xeon).", "r²SCAN optical spectrum in VASP, 4 runs (99 atoms): 484 to 870 s each on 16 vCPUs (AMD EPYC)."]}